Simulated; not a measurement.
{"formula": "La2N2Te", "space_group": "C2/c", "property": "elastic stiffness", "method": {"name": "r²SCAN, from the stresses under strains of about 1% with the atoms relaxed, at 0 K", "program": "dft", "known_error": "In our tests of r²SCAN on semiconductors and insulators without moments, the bulk modulus was typically 6% from the measured one (167 crystals), and the shear modulus 4%, mostly too high (57)."}, "notes": ["The constants are the independent ones, in Voigt's notation, with x along a and y in the plane of a and b.", "The first three moduli are a polycrystal's, as Hill's means of Reuss's and Voigt's bounds, and they give the sound speeds and the Debye temperature. The hydrostatic bulk modulus is a single crystal's, in the limit of zero pressure. The minimum conductivity is Cahill's estimate of what vibrations alone would carry in the same solid fully disordered, at high temperature, and isn't the crystal's.", "An elastically stable crystal can still have unstable vibrations.", "The values leave out spin–orbit coupling."], "caution": "The crystal's structure or ground state is in some doubt; see the notes after the results.", "structure": {"cell": {"a": 14.882, "b": 4.364, "c": 6.896, "beta": 100.18}, "sites": [["La", "8f", 0.1545, 0.2212, 0.1512], ["N", "8f", 0.2258, 0.3705, 0.5306], ["Te", "4e", 0, 0.7254, 0.25]], "relaxed_in": "r²SCAN", "starting_structure": "a calculated one from the Alexandria database"}, "values": {"bulk_modulus_GPa": 72.1, "shear_modulus_GPa": 43.0, "young_modulus_GPa": 108, "poisson_ratio": 0.25, "elastically_stable": true, "elastic_constants_GPa": {"C11": 137, "C12": 53.3, "C13": 54.9, "C22": 94.3, "C23": 40.9, "C33": 135, "C44": 46.5, "C55": 49.1, "C66": 56.5, "C15": 5.0, "C25": -2.1, "C35": 16.4, "C46": -11.9}, "density_g_per_cm3": 6.53, "hydrostatic_bulk_modulus_GPa": 70.3, "bulk_modulus_bounds_GPa": [70.3, 73.9], "shear_modulus_bounds_GPa": [41.0, 45.0], "universal_anisotropy_index": 0.53, "bulk_over_shear_modulus": 1.68, "young_moduli_along_x_y_z_GPa": [98.5, 69.3, 103], "linear_compressibilities_along_x_y_z_per_TPa": [2.88, 7.11, 4.24], "longitudinal_sound_speed_km_per_s": 4.45, "transverse_sound_speed_km_per_s": 2.57, "mean_sound_speed_km_per_s": 2.85, "debye_temperature_K": 302, "minimum_lattice_thermal_conductivity_W_per_m_K": 0.68}, "ground_state": {"method": "r²SCAN", "program": "dft", "energy_above_hull_meV_per_atom": 32, "magnetic_order": "none"}, "notes_on_the_results": {"notes": ["The remaining notes are on the crystal's structure and ground state.", "Without spin–orbit coupling, a narrow gap in r²SCAN of a compound of Sb, Te, Hg or Tl can be too wide as well as too narrow."]}, "run_times": {"this_property": ["r²SCAN relaxation in a fixed cell for the elastic constants, 9 runs (10 atoms, 240 k-points): from 11 s (2 steps) to 36 s (4 steps) on 16 vCPUs (AMD EPYC), summing to 3.8 min."]}}